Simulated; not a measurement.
{"conductor": "Nb (bcc)", "boundary": "Σ5 (430)/(100)[001] asymmetric tilt boundary", "disorientation_deg": 36.9, "series": ["The resistance of grain boundaries in Nb (bcc): the misorientation of the (310) twin, on other planes through [001]", "The resistance of the Σ5 (430)/(100)[001] asymmetric tilt boundary in cubic conductors"], "method": "Landauer transmission at zero bias between two semi-infinite perfect crystals, from plane-wave PAW DFT in our DFT code, in r²SCAN, PBEsol and LAK (the meta-GGA of Lebeda, Aschebrock and Kümmel), all on one structure. The junction's potential comes from a slab of 168 atoms, with about 15 Å or more of each crystal, k-points that span 38 Å or more, a Gaussian smearing of 0.1 eV and no search for lower electronic states. Each crystal's potential comes from a bulk run of its own. The plane waves fade out smoothly around 330 eV in r²SCAN, 300 eV in PBEsol and 570 eV in LAK. The conductance per area, G, is averaged over the electrons' energies at 300 K, with the atoms at rest, and is summed over 302 inequivalent k-points in r²SCAN, which the program refined. With G₁ and G₂ the perfect crystals' ballistic conductances, the specific resistance is 1/G − (1/G₁ + 1/G₂)/2, a formula that takes the arriving electrons' directions to be randomised. 1 fΩ m² is 10⁻¹⁵ Ω m². In r²SCAN, PBEsol and LAK we left out the program's second self-consistent run, at 300 K and on refined k-points.", "structure_found_by": "The clean boundary is flat, ordered and at 0 K. 1,094 trials on interatomic potentials, ranked by the learned potential PET-MAD, proposed its forms. r²SCAN relaxed the best in a periodic bicrystal, whose boundaries are about 13 Å apart, and this is the lowest that ended soundly, or the simplest that ties with it. It was then set between two perfect crystals at r²SCAN's lattice, which were held at the offset of that bicrystal's grains, and r²SCAN relaxed the 26 Å between them again, in a slab with about 7 Å or more of each.", "tests": "On 15 ordered grain boundaries in 11 conductors, 25 Å of each crystal in the slab changed the resistance by at most 0.5%. Relaxing a region about 10 Å thicker around each of those boundaries changed its resistance by at most 2%. As a second code, SIESTA with TBtrans repeated 200 of our smaller ordered boundaries in PBEsol, on the same structures and by the same formula. Of those, 95 had a guest, and 183 were drawn at random. It gave no result on 2 more. Our DFT code's whole resistance differed from SIESTA's by a median 1.3%, and by at most 20%.", "lab_check": "This method missed its lab check. As a share of what measured polycrystals show for each boundary crossed, which is itself uncertain by up to twofold, the median resistance of clean coincidence boundaries was about 90% in Al, 20% in Cu and 20% in Ni. Against less certain measurements it was about 50% in Au and 80% in Mo. Aluminium's coherent twin resisted 9 times as much as in its one measurement, in each of two programs. Earlier studies by this method missed too, as real boundaries in bulk metals resisted more than the calculated ones.", "doubts": ["Some of these results are doubtful; see the notes after them."], "results": {"r²SCAN": {"specific_resistance_fOhm_m2": 0.62, "conductance_per_fOhm_m2": 0.8737, "perfect_crystal's_ballistic_conductance_per_fOhm_m2": {"lower grain": 1.88, "upper grain": 1.93}, "percent_of_channels_reflected": {"lower grain": 53.5, "upper grain": 54.8}, "percent_that_must_reflect_for_want_of_a_channel_at_the_same_wavevector_of_this_cell": {"lower grain": 4.0, "upper grain": 7.0}, "program's_estimate_of_the_k_sum's_error_in_the_conductance_percent": 0.6}, "PBEsol": {"specific_resistance_fOhm_m2": 0.595, "conductance_per_fOhm_m2": 0.8962, "perfect_crystal's_ballistic_conductance_per_fOhm_m2": {"lower grain": 1.9, "upper grain": 1.95}, "percent_of_channels_reflected": {"lower grain": 52.7, "upper grain": 54.0}, "percent_that_must_reflect_for_want_of_a_channel_at_the_same_wavevector_of_this_cell": {"lower grain": 4.0, "upper grain": 7.0}, "program's_estimate_of_the_k_sum's_error_in_the_conductance_percent": 0.6}, "LAK": {"specific_resistance_fOhm_m2": 0.648, "conductance_per_fOhm_m2": 0.8471, "perfect_crystal's_ballistic_conductance_per_fOhm_m2": {"lower grain": 1.85, "upper grain": 1.91}, "percent_of_channels_reflected": {"lower grain": 54.1, "upper grain": 55.6}, "percent_that_must_reflect_for_want_of_a_channel_at_the_same_wavevector_of_this_cell": {"lower grain": 4.0, "upper grain": 7.0}, "program's_estimate_of_the_k_sum's_error_in_the_conductance_percent": 0.6}}, "range_across_methods_as_percent_of_their_mean": 8.5, "resistivity_that_one_such_boundary_across_a_line_every_10_nm_would_add_uOhm_cm": {"r²SCAN": 6.2, "PBEsol": 5.95, "LAK": 6.48}, "copper_calculated_likewise": {"boundary": "Σ5 (210)[001] symmetric tilt boundary", "specific_resistance_fOhm_m2": {"r²SCAN": 0.142, "PBEsol": 0.14, "LAK": 0.146}, "this_boundary's_over_that": {"r²SCAN": 4.4, "PBEsol": 4.2, "LAK": 4.4}}, "the_boundary": {"about": "In r²SCAN, for the clean boundary in the periodic bicrystal. A bond joins atoms within 3.99 Å. An atom is disturbed if its neighbours lie, as a root mean square, over a tenth of the shortest bond from their places in either grain. The grains are distorted even in their middles, so the bicrystal's two boundaries interact. ", "lattice_constants_A": [3.303, 3.303, 3.303], "energy_J_m2": 1.269, "excess_volume_A3_per_A2": 0.2, "repeat's_area_A2": 54.6, "the_boundary's_plane_is": "no mirror or glide plane", "disturbed_atoms_per_nm2": 25.7, "net_bonds_missing_per_nm2": 5.5, "shortest_distances_A": {"bicrystal": {"Nb–Nb": 2.49}, "bulk": {"Nb–Nb": 2.86}}}, "its_electrons": {"method": "r²SCAN", "percent_reflected_at_0.15_eV_below_the_Fermi_level_at_it_and_0.15_eV_above": [55, 54, 54], "least_and_most_Bader_charge_e": {"between_the_crystals": {"Nb": [-0.3, 0.12]}, "in_the_lower_crystal": {"Nb": -0.01}}}, "structure": {"repeat_in_the_plane_A": [[3.3034, 0.0, 0.0], [0.0, 16.5171, 0.0]], "lower_crystal": {"fills_the_heights_below_A": 0.058, "vectors_A": [[3.3034, 0.0, 0.0], [0.0, 16.5171, 0.0], [-1.6517, 2.3124, 0.3303]], "atoms_A": [["Nb", 0.0, 8.259, 6.17]]}, "atoms_between_A": [["Nb", 0.003, 16.194, 0.224], ["Nb", 1.649, 1.978, 0.555], ["Nb", -0.007, 4.287, 0.886], ["Nb", 1.646, 6.605, 1.213], ["Nb", -0.001, 8.921, 1.537], ["Nb", 1.657, 11.236, 1.871], ["Nb", 0.012, 13.544, 2.199], ["Nb", 1.663, 15.851, 2.54], ["Nb", -0.002, 1.64, 2.869], ["Nb", 1.639, 3.953, 3.2], ["Nb", -0.004, 6.276, 3.512], ["Nb", 1.662, 8.596, 3.846], ["Nb", 0.01, 10.909, 4.176], ["Nb", 1.663, 13.21, 4.525], ["Nb", 0.012, 15.501, 4.857], ["Nb", 1.657, 1.296, 5.188], ["Nb", 0.004, 3.634, 5.497], ["Nb", 1.675, 5.969, 5.819], ["Nb", 0.033, 8.272, 6.156], ["Nb", 1.669, 10.554, 6.495], ["Nb", 3.289, 12.858, 6.858], ["Nb", 1.638, 15.161, 7.179], ["Nb", 0.022, 1.001, 7.489], ["Nb", 1.707, 3.334, 7.781], ["Nb", 0.074, 5.637, 8.133], ["Nb", 1.713, 7.927, 8.478], ["Nb", 0.026, 10.213, 8.822], ["Nb", 1.596, 12.519, 9.151], ["Nb", 3.219, 14.823, 9.498], ["Nb", 1.699, 0.697, 9.722], ["Nb", 0.142, 3.015, 10.136], ["Nb", 1.803, 5.305, 10.432], ["Nb", 0.066, 7.571, 10.881], ["Nb", 1.639, 9.813, 11.135], ["Nb", 3.311, 12.05, 11.459], ["Nb", 1.291, 14.449, 11.893], ["Nb", 0.174, 0.498, 11.903], ["Nb", 0.238, 4.873, 12.621], ["Nb", 1.923, 2.664, 12.692], ["Nb", 1.811, 7.077, 13.306], ["Nb", 2.82, 9.691, 13.535], ["Nb", 2.385, 12.898, 13.834], ["Nb", 2.191, 16.171, 13.914], ["Nb", 0.332, 4.919, 15.164], ["Nb", 0.408, 1.655, 15.066], ["Nb", 0.59, 8.202, 15.406], ["Nb", 0.723, 11.391, 15.425], ["Nb", 0.625, 14.688, 15.485], ["Nb", 2.048, 3.221, 16.746], ["Nb", 2.098, 6.502, 16.892], ["Nb", 2.291, 9.836, 17.027], ["Nb", 2.153, 16.481, 16.963], ["Nb", 2.263, 13.142, 17.081], ["Nb", 0.435, 4.856, 18.427], ["Nb", 0.453, 1.602, 18.475], ["Nb", 0.544, 8.139, 18.616], ["Nb", 0.599, 11.476, 18.703], ["Nb", 0.539, 14.811, 18.719], ["Nb", 2.151, 16.451, 20.244], ["Nb", 2.219, 13.131, 20.354], ["Nb", 2.225, 9.8, 20.326], ["Nb", 2.155, 6.48, 20.215], ["Nb", 2.112, 3.21, 20.117], ["Nb", 0.493, 1.56, 21.839], ["Nb", 0.539, 14.774, 21.955], ["Nb", 0.576, 11.448, 21.963], ["Nb", 0.549, 8.13, 21.905], ["Nb", 0.498, 4.834, 21.81], ["Nb", 2.169, 3.192, 23.488], ["Nb", 2.184, 16.419, 23.557], ["Nb", 2.216, 13.093, 23.608], ["Nb", 2.219, 9.765, 23.589], ["Nb", 2.192, 6.466, 23.528], ["Nb", 0.546, 4.812, 25.184], ["Nb", 0.543, 1.532, 25.185], ["Nb", 0.556, 14.747, 25.225], ["Nb", 0.567, 11.425, 25.233], ["Nb", 0.559, 8.108, 25.219]], "upper_crystal": {"fills_the_heights_above_A": 26.023, "vectors_A": [[-3.3034, 0.0, 0.0], [0.0, -3.3034, 0.0], [1.6517, 1.6517, 1.6517]], "atoms_A": [["Nb", 0.562, 14.725, 18.591]]}}, "notes_on_the_results": {"doubts": ["The bicrystal in which it was searched was distorted even in its grains' middles, so thicker grains may have another form."]}, "run_times": ["r²SCAN relaxation between two leads, in our DFT code (119 atoms): 2,270 s on 32 vCPUs (AMD EPYC).", "r²SCAN transmission in our DFT code (168 atoms): 143 s on one H100.", "PBEsol transmission in our DFT code (168 atoms): 159 s on one H100.", "LAK transmission in our DFT code (168 atoms): 180 s on one H100."]}